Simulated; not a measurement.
{"formula": "LiH2PO3", "space_group": "Pna2_1", "property": "second-order optical susceptibility", "method": {"name": "r²SCAN perturbation theory to third order, for the electrons at low frequency with the ions held", "program": "The DFT code, with our own scripts for the figures over directions", "known_error": "In our tests on 17 crystals with gaps over 1.5 eV in r²SCAN, a main entry was typically 15% from the one measured with infrared light and at worst 3 times it, in NaNO₂, and small entries were far rougher."}, "notes": ["The response has local fields but no excitons, and keeps r²SCAN's own gap, which is about 7.8 eV on its k-mesh, though a mesh can miss the band edges.", "d is half of χ⁽²⁾, in Voigt's notation with x, y and z along a, b and c. Symmetry, and Kleinman's at low frequency, gives the entries that aren't listed, and all change sign in the inverted crystal.", "A powder's d is Kurtz and Perry's root mean square over orientations, which ignores phase matching. The largest d is a size, without its sign.", "Miller's ratio is the powder's d over the cube of the mean linear susceptibility.", "The groups that contain hydrogen are held in one orientation here. In a real crystal such groups often turn or are disordered, which can average their share of the effect away.", "The remaining notes are on the crystal's structure and ground state.", "The gap in r²SCAN is typically 20 to 30% too narrow, by our tests."], "values": {"powder_d_pm_per_V": 0.23, "largest_d_with_pump_and_harmonic_polarised_alike_pm_per_V": 0.46, "light_polarised_for_that_d": "along c", "d_pm_per_V": {"d33": 0.46, "d31": -0.24, "d32": 0.1}, "refractive_indices_for_light_polarised": {"along a": 1.524, "along b": 1.54, "along c": 1.52}, "miller_ratio_pm_per_V": 0.098}, "measured": ["Measured on LiH2PO3 (phase not stated): refractive index 1.56 (single crystal, at 1060 nm, middle principal value).", "Measured on LiH2PO3 (phase not stated): refractive index 1.526 (single crystal, at 1064 nm, least principal value).", "Measured on LiH2PO3 (phase not stated): refractive index 1.541 (single crystal, at 1064 nm, greatest principal value).", "Measured on LiH2PO3 (phase not stated): refractive index 1.537 (single crystal, at 579 nm, least principal value).", "Measured on LiH2PO3 (phase not stated): refractive index 1.57 (single crystal, at 435 nm, greatest principal value).", "Measured on LiH2PO3 (phase not stated): refractive index 1.555 (single crystal, at 1060 nm, least principal value)."], "structure": {"cell": {"a": 11.033, "b": 5.048, "c": 5.154}, "sites": [["Li", "4a", 0.0796, 0.0141, 0], ["H", "4a", 0.1282, 0.5762, 0.396], ["H", "4a", 0.1599, 0.5013, 0.8632], ["P", "4a", 0.1537, 0.32, 0.4836], ["O", "4a", 0.0693, 0.1218, 0.3614], ["O", "4a", 0.1229, 0.3337, 0.7852], ["O", "4a", 0.2124, 0.771, 0.9414]], "relaxed_in": "r²SCAN", "starting_structure": "a calculated one from the Materials Project"}, "ground_state": {"method": "r²SCAN", "program": "dft", "energy_above_hull_meV_per_atom": 2, "magnetic_order": "none"}, "run_times": {"this_property": ["r²SCAN DFPT Raman tensors and χ⁽²⁾ with their ground state (28 atoms, 18 k-points, 32-point k-mesh for the density and further k-points of its own for the field's response): 37 s on 16 vCPUs (AMD EPYC)."]}}